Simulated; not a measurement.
{"series": "Permittivity and gap: perovskite BaTiO₃ with 1 M for Ba and 1 Sc for Ti in 8 formula units, with its cations in a quasi-random order, stress-free", "what_changes": "M", "about": "These values are gathered from the members' own records, and the series may have further members that aren't given here. A pair of members is compared in the methods that have both. The methods disagree on it if two put it in opposite orders, each by more than any stated margin, and it's otherwise too close to tell if one is within that margin. Signs are counted likewise. A percentage is null where the mean size is within the margin. Agreement between methods doesn't show that they're right.", "quantities": [{"quantity": "1000 over the mean static permittivity", "methods_and_checks": ["DFT in VASP at 0 K, in small ordered cells, from structures that the learned potential PET-MAD proposed. Each functional has its own relaxations. A ferroelectric cell's permittivity is that of one frozen domain. So a dopant or strain that makes it more polar can lower it here, and yet raise it at room temperature, by bringing the Curie point nearer. No such permittivity has a check against measurements. Of the checks against measurements that bear on such cells, r²SCAN+rVV10 passed 2 and missed 3, as the members' records say. It missed the check of changes with doping and alloying. A doped cell is one arrangement in one shape of cell, either of which can decide the sign of a change."], "members": [{"member": "Bi", "note": "By formal charges, its ions' shifts give a polarisation in µC/cm² of 29 in r²SCAN+rVV10, 29 in PBEsol and 26 in the LDA. Its own record lists a doubt.", "r²SCAN+rVV10": 23.7, "PBEsol": 19.7, "LDA": 15.5}, {"member": "La", "note": "By formal charges, its ions' shifts give a polarisation in µC/cm² of 20.7 in r²SCAN+rVV10, 21.4 in PBEsol and 17.5 in the LDA. Its own record lists a doubt.", "r²SCAN+rVV10": 18.8, "PBEsol": 16.9, "LDA": 13.1}], "agreement": {"margin": 0.4, "all methods": {"on_each_member's_sign": {"agree": 2, "disagree": 0}, "on_each_pair's_order": {"agree": 1, "disagree": 0}}, "PBEsol against r²SCAN+rVV10": {"on_each_member's_sign": {"agree": 2, "disagree": 0}, "on_each_pair's_order": {"agree": 1, "disagree": 0}, "mean_difference": -2.95, "mean_absolute_difference_as_percent_of_the_mean_size": 13.9, "mean_absolute_difference_in_changes_between_members_as_percent_of_their_mean_size": 42.9}, "LDA against r²SCAN+rVV10": {"on_each_member's_sign": {"agree": 2, "disagree": 0}, "on_each_pair's_order": {"agree": 1, "disagree": 0}, "mean_difference": -6.95, "mean_absolute_difference_as_percent_of_the_mean_size": 32.7, "mean_absolute_difference_in_changes_between_members_as_percent_of_their_mean_size": 51.0}}}, {"quantity": "the permittivity between fields of ±1 MV/cm along the most polarisable axis", "methods_and_checks": ["DFT in VASP at 0 K, in small ordered cells, from structures that the learned potential PET-MAD proposed. Each functional has its own relaxations. Of the checks against measurements that bear on such cells, r²SCAN+rVV10 passed none and missed 1, as the members' records say. A doped cell is one arrangement in one shape of cell, either of which can decide the sign of a change."], "members": [{"member": "Bi", "note": "Its own record lists a doubt.", "r²SCAN+rVV10": 42.9, "PBEsol": 52.4, "LDA": 72.1}, {"member": "La", "note": "The field switches it in the LDA. Its own record lists a doubt.", "r²SCAN+rVV10": 57.2, "PBEsol": 65.2, "LDA": 226.0}], "agreement": {"margin": 1.7, "all methods": {"on_each_member's_sign": {"agree": 2, "disagree": 0}, "on_each_pair's_order": {"agree": 1, "disagree": 0}}, "PBEsol against r²SCAN+rVV10": {"on_each_member's_sign": {"agree": 2, "disagree": 0}, "on_each_pair's_order": {"agree": 1, "disagree": 0}, "mean_difference": 8.75, "mean_absolute_difference_as_percent_of_the_mean_size": 17.5, "mean_absolute_difference_in_changes_between_members_as_percent_of_their_mean_size": 10.5}, "LDA against r²SCAN+rVV10": {"on_each_member's_sign": {"agree": 2, "disagree": 0}, "on_each_pair's_order": {"agree": 1, "disagree": 0}, "mean_difference": 99.0, "mean_absolute_difference_as_percent_of_the_mean_size": 197.8, "mean_absolute_difference_in_changes_between_members_as_percent_of_their_mean_size": 976.2}}}, {"quantity": "the gap, in eV", "methods_and_checks": ["DFT in VASP at 0 K, in small ordered cells, from structures that the learned potential PET-MAD proposed. Each functional has its own relaxations, but for the hybrids and any G₀W₀, which are on the r²SCAN+rVV10 structures. Of the checks against measurements that bear on such cells, HSE06 passed 1 and missed none, as the members' records say. A doped cell is one arrangement in one shape of cell, either of which can decide the sign of a change."], "members": [{"member": "Bi", "note": "Its own record lists a doubt.", "r²SCAN+rVV10": 3.0, "PBEsol": 2.57, "LDA": 2.43, "HSE06": 4.13, "dielectric-dependent hybrid": 4.17}, {"member": "La", "note": "Its own record lists a doubt.", "r²SCAN+rVV10": 2.74, "PBEsol": 2.35, "LDA": 2.18, "HSE06": 3.87, "dielectric-dependent hybrid": 3.9}], "agreement": {"margin": 0.02, "all methods": {"on_each_member's_sign": {"agree": 2, "disagree": 0}, "on_each_pair's_order": {"agree": 1, "disagree": 0}}, "PBEsol against r²SCAN+rVV10": {"on_each_member's_sign": {"agree": 2, "disagree": 0}, "on_each_pair's_order": {"agree": 1, "disagree": 0}, "mean_difference": -0.41, "mean_absolute_difference_as_percent_of_the_mean_size": 14.3, "mean_absolute_difference_in_changes_between_members_as_percent_of_their_mean_size": 15.4}, "LDA against r²SCAN+rVV10": {"on_each_member's_sign": {"agree": 2, "disagree": 0}, "on_each_pair's_order": {"agree": 1, "disagree": 0}, "mean_difference": -0.565, "mean_absolute_difference_as_percent_of_the_mean_size": 19.7, "mean_absolute_difference_in_changes_between_members_as_percent_of_their_mean_size": 3.8}, "HSE06 against r²SCAN+rVV10": {"on_each_member's_sign": {"agree": 2, "disagree": 0}, "on_each_pair's_order": {"agree": 1, "disagree": 0}, "mean_difference": 1.13, "mean_absolute_difference_as_percent_of_the_mean_size": 39.4, "mean_absolute_difference_in_changes_between_members_as_percent_of_their_mean_size": 0.0}, "dielectric-dependent hybrid against r²SCAN+rVV10": {"on_each_member's_sign": {"agree": 2, "disagree": 0}, "on_each_pair's_order": {"agree": 1, "disagree": 0}, "mean_difference": 1.16, "mean_absolute_difference_as_percent_of_the_mean_size": 40.6, "mean_absolute_difference_in_changes_between_members_as_percent_of_their_mean_size": 3.8}}}]}